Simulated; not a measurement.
{"film": "amorphous In–Ga oxide (In:Ga = 3:1)", "defect": "one added F", "series": "Added F atoms in amorphous In–Ga oxide (In:Ga = 3:1), from site to site", "method": "Plane-wave PAW DFT in our DFT code, at the one k-point (¼, ¼, ¼) and at the film's own fixed lattice. r²SCAN found the structures, with the middle of a smooth cutoff at 330 eV in the searches and then at 540 eV. HSE06, DD-PBE0 and HISS are single points at those structures, at 510 eV. DD-PBE0 has 1/ε∞ = 0.255 of exact exchange, by the film's calculated ε∞, and HISS is a double range-separated hybrid. An even number of electrons was relaxed without spin, and then tested for a lower magnetic state in r²SCAN, but not in the hybrids. \"HSE06, relaxed\" is no single point, but has each structure converged again in HSE06. At each charge DFT relaxed starting structures about the site. Where a first round of those gave a form of the wanted sort, with an even number of electrons, a learned potential proposed more. The lowest form of that sort was taken, which needn't be the lowest in the cell. Where hops were searched, it then settled, step by step, into any lower minimum that it reaches with its charge kept, either over less than 0.2 eV or, if that minimum is no hop away, by a way no higher than its lowest hop. The film wasn't annealed about it. Only the ion F⁻ was searched, between the film's atoms or in the place of an O that it pushes out. The first starts lay within about 3.5 Å of the chosen O, and were followed wherever they relaxed to. A formation energy has the Fermi level at the same method's conduction edge, counts F from ½F₂ at rest, and has Kumagai and Oba's correction for a charge's images. The edges are from a 2×2×2 mesh through Γ. Electrons that spread over more than a quarter of the atoms are the band's, and give no value. Atoms' charges and spins, lengths and harmonic wavenumbers are r²SCAN's, the last with all but the defect's own atoms held. A free energy adds the ideal gases, those atoms' modes and an O₂'s spin states, less the chosen O's three modes for each O of the film that those atoms include or replace, and no other change in the film's vibrations or edges. To see whether the glass itself had relaxed, each of r²SCAN's forms was undone and relaxed, which can miss a gain. A form one hop away wasn't, and may include one. It's the end of a hop that was recorded, and others may end lower. In, Ga and Zn count as bonded to O, F or N within 2.65, 2.35 and 2.5 Å, and to Cl within 0.35 more. Two anions are bonded within 2.1 Å, or 2.3 with Cl. A metal's count of O leaves out an added O₂. Its bond to O is broken or made if it passes that length by 0.15 Å on both sides. Coordinates are in Å from the middle of the defect's anions, or from the O that has most of a lone hole, as are a form's distances to the chosen site and to other forms. The film's change leaves out any atom that is added or taken out, with its bonds.", "film's_making": "The film is modelled by 8 cubic, periodic and stoichiometric cells of 180 atoms, with no surface and no hydrogen of their own. A learned potential cooled each from a melt, at 10 K/ps from 1,900 to 700 K, at no pressure. r²SCAN relaxed the cells to zero pressure, though a cube keeps a shear stress of about 1 GPa, and aged them: it put a vacancy (neutral, and +2) or a proton at each O, or a hydride beside each metal atom, relaxed, undid that and relaxed again, and kept any form that was over 0.04 eV lower with no O–O or metal–metal bond. A wider search can still find lower ones. A sputtered or ALD film isn't made so, and its structure may differ.", "known_errors": "At 30 sites of ten such defects in three compositions, r²SCAN's search was repeated with up to twice the starts and other random shakes. Of their 55 forms, 51 kept their energy within 0.05 eV. The other four differed by 0.3 to 0.5 eV (20 to 35% of r²SCAN's mean gap), two each way, so a search can miss a lower form. In cells four times as large, relaxed again in r²SCAN at the lower cutoff and with no new search, 55 formation energies moved by 0.13 eV, and 39 levels by 0.12 (root mean squares; both about 9% of that gap). Those of charged added O, of two holes and of two trapped electrons moved by up to 0.5. At the same structures, 16 r²SCAN levels differed in VASP by 0.04 eV, and 47 formation energies by 0.08 (root mean squares; 3 and 6% of that gap).", "lab_check": "No energy or level of this defect in an amorphous film was compared with a measurement, so those and their trends with composition are unchecked. In crystals, the enthalpies of making ZnF₂ and GaF₃ from their metals' oxides and F₂, with O₂ given off, were compared with measured ones, at 298 K and with r²SCAN's harmonic modes. HSE06's were 2.5% off (0.05 eV for each F; a root mean square), within our bar of 0.2 eV, r²SCAN's and DD-PBE0's 3%, and HISS's 6%. HSE06's gap of amorphous InGaZnO₄ is 21% under measured ones, and DD-PBE0's and HISS's are 8 to 9% over.", "cell": {"atoms": "In54 Ga18 O108", "side_Å": 13.26, "film's_density_g/cm³": 6.51}, "site": "cell 4, site 170, an O that was chosen at random, apart from its cell's others", "cell's_gap_eV": {"r²SCAN": 1.29, "HSE06": 2.25, "DD-PBE0": 2.99, "HISS": 3.19, "HSE06, relaxed": 2.3}, "calculated_static_permittivity_in_the_correction": 15.0, "charges": [{"charge": "−1", "starting_structures": "45", "it_is": "a fluoride ion", "its_anions": [{"atom": "F", "its_metals_(and_how_many_O_each_has)": "Ga at 2.06 Å (4 O), In at 2.15 Å (4 O)", "Bader_charge_e": -0.8}], "from_the_chosen_site_Å": 5.83, "film's_change": {"furthest_move": "O by 0.46 Å"}, "atoms_within_3.5_Å_xyz": "F 0.00 0.00 0.00; Ga -1.96 0.32 0.56; In -0.40 -1.66 -1.31; O -1.55 1.88 -0.42; O -2.21 -1.24 -0.44; O 1.61 -1.56 -1.38; Ga 2.09 0.24 -1.62; O -1.61 -0.31 2.25; O 2.84 0.74 -0.08; O 0.85 1.26 -2.58; Ga -0.64 2.20 -1.97; O 1.84 -1.81 1.84; O 1.00 1.24 2.84; In 2.24 2.17 1.29", "its_own_atoms'_wavenumbers_cm⁻¹": [362, 335, 189], "formation_energy_eV": {"r²SCAN": -2.58, "HSE06": -2.5, "DD-PBE0": -2.84, "HISS": -3.16, "HSE06, relaxed": -2.54}, "of_which_the_images'_correction_in_r²SCAN_eV": 0.09, "to_add_for_a_free_energy_eV": {"against": "1 bar of F₂", "100 °C": 0.33, "250 °C": 0.45}}], "note_on_the_runs": "A run of rough relaxations has up to four, with the time of all and the steps of the longest.", "run_times": ["rough r²SCAN relaxations of a search, in our DFT code, 13 runs (180 to 181 atoms): 127 to 2,054 s each on 4 vCPUs (AMD EPYC, Intel Xeon).", "relaxations with a learned potential, and not DFT (181 atoms): 9 s on one shared H100.", "r²SCAN relaxation and single point, in our DFT code (181 atoms): 316 s on 8 vCPUs (AMD EPYC 9755).", "single points in HSE06, DD-PBE0, HISS, with the search for lower states, in our DFT code (181 atoms): 80 s on one H100.", "HSE06 relaxation and single point, in our DFT code (181 atoms): 29 s on one H100.", "r²SCAN force constants by finite differences, in our DFT code, 2 runs (180 to 181 atoms): 318 to 453 s each on 8 vCPUs (AMD EPYC, AMD EPYC 9755).", "the molecule F₂ in each method, with its modes, in our DFT code (2 atoms): 210 s on 8 vCPUs (AMD EPYC 9755).", "rough r²SCAN relaxations of a search, in our DFT code (180 atoms): 8 s on one H200.", "r²SCAN relaxation and single point, in our DFT code (180 atoms): 12 s on one H200.", "single points in HSE06, DD-PBE0, HISS, with the search for lower states, in our DFT code (180 atoms): 41 s on one H200.", "HSE06 relaxation and single point, in our DFT code (180 atoms): 24 s on one H200.", "single points in r²SCAN, HSE06, DD-PBE0, HISS, with the search for lower states, in our DFT code (180 atoms): 150 s on one H200.", "single points in HSE06, with the search for lower states, in our DFT code (180 atoms): 41 s on one H200."]}